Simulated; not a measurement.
{"step": "MoH2Cp2* → MoH2(cyclo[CCHCHCHCH])(Cp)* + H*", "covered_by": "H*, 20 in the cell, or 11.4 a nm²", "abbreviations": {"Cp": "cyclopentadienyl, C5H5"}, "face": "Mo(110)", "about": "Part of a network of reactions for the thermal atomic layer deposition of Mo on itself. The slab was cut from the crystal at rev-vdW-DF2's lattice (a = 3.149 Å), and is 6.7 Å thick, with its lowest 50% of atoms held. In rev-vdW-DF2's tests of this slab with Cl, CO and an adatom, a finer k-mesh than the energies' moved an energy of adsorption by up to 0.03 eV (1.5%), a wider cell (where the site was the same) by 0.02 eV (0.8%), and more held layers by 0.02 eV (0.9%), where the percentages are of those energies' mean size. ", "method": "Plane-wave PAW DFT in our DFT code. rev-vdW-DF2 made the structures and vibrations, from starts that learned potentials proposed, and r²SCAN+rVV10, optB88-vdW and RPBE are single points on those structures. optB88-vdW is close kin to rev-vdW-DF2, so their agreement shows little. RPBE has no dispersion, so it binds large fragments too weakly, to the slab and to each other. A star marks what is adsorbed. Energies are electronic, with no zero-point energy unless they say so. PET-MAD ran with D3 dispersion. The slab is Mo100, with its lowest 50 atoms held, in a cell of 1.75 nm² by 25 Å, with a dipole correction. Its k-mesh is 2×2 shifted for structures and 3×3 for energies, which are extrapolated from a Gaussian smearing of 0.2 eV. Each energy had a search for lower electronic states. rev-vdW-DF2's also tested for a magnet, and the other methods have spin only where it found one. In a bond or a structure the slab's atoms are marked (s) and the layer's (l), and z is from the slab's highest atom under the layer alone. Atoms count as bonded within 1.22 times the sum of their covalent radii plus 0.1 Å, and hollows of different stacking aren't told apart. Wavenumbers are with the slab held still, so by the reduced mass the stretch of a bond to one of its atoms is too low, by up to about half where that atom is much the lighter. The layer is held still too, so the stretch of a heavy atom's bond to one of its light atoms can be several times too low. The layer's copies are spectators, and whatever the equation names is added to them. Every structure has that same count, which stay whole on the slab but are arranged anew, and its energy is taken against the layer alone, as its own search arranged it, which needn't be the lowest way. What is added can squeeze the spectators into the rest of a small cell, which can cost more than on a wide face at this coverage. Only a metal atom that is added, bare or in a complex, may bond to spectators, and not if one of its ligands is their like. Any other bond to one counts as another species, and so as another step. Whether such a layer would form, or last at a process's temperature, isn't tested here. Each reactant and product is at its lowest found, in a cell of its own with the whole layer. But MoH2Cp2* was sought by landing the free molecule, so a lower form may lie behind a barrier. A path may pass through such a form, and the values still count from the given one.", "the_layer_alone_in_rev-vdW-DF2": {"copies_by_their_bonds": {"H to 3 Mo": 20}}, "search": "The learned potential PET-MAD began 18 scans and 40 guesses with the bonds half made, tried tops in 64 further arrangements of the spectators, and refined the lowest. A further search put DFT's top on the clean face among the spectators. Another search began from a low pose of MoH2Cp2* that DFT had relaxed. DFT tried only the lowest few paths, and a lower one may exist. Moves between sites, of the spectators too, are taken to be faster than the step.", "known_errors": ["Against 15 barriers of small molecules on Ru, Rh, Ir and NiAl, derived from measurements (three are those of functionals that match molecular beams, one of them RPBE), the mean absolute error was 0.41 eV (46% of the mean size) in rev-vdW-DF2, 0.50 (55%) in r²SCAN+rVV10, 0.35 (39%) in optB88-vdW and 0.16 (18%) in RPBE. On average rev-vdW-DF2 put the 7 from the gas 0.56 eV (77%) too low, the 5 splittings on the surface 0.29 eV (31%) too low and the 3 recombinations 0.28 eV (22%) too high. In rev-vdW-DF2, 29 differences between them of over 0.2 eV (0.87 on average) were 58% off, and 86% had the right sign. So rev-vdW-DF2 missed our pass mark (0.2 eV and 25%, with differences under 50% off and 85% right in sign). RPBE met it. Trends between faces are barely tested. No measured case had a halogen, a precursor or a large ligand, or was on Mo or a silicide.", "In all 26 whole reactions that were checked against tabulated enthalpies (of metal halides, carbonyls and RuO₄), all four methods put the way from the gaseous precursor to the film too far uphill, by a mean 1.6 to 1.9 eV a molecule (47% to 57% of the mean size). Their spread doesn't show this error, and how it's shared among the steps is unknown.", "That check is of clean faces. Among spectators only two values were checked, water's binding among O on Ru and CO's barrier to burning among O on Rh (with 0.44 of a layer, against the measured 0.5), and the mean absolute error was 0.18 eV (20% of the mean size) in rev-vdW-DF2, 0.33 (37%) in r²SCAN+rVV10, 0.18 (21%) in optB88-vdW and 0.27 (30%) in RPBE. These are too few for a pass.", "A lower arrangement may exist. A fragment that is no step's reactant has seldom had such a start.", "Of 161 random states and tops on covered faces, a search twice as long from another seed found one lower by over 0.1 eV for 29 (18%), by 1.12 eV at most, and only a higher one for 25. It found one for 1 of the 2 that had none.", "In 14 random cases with no spin in the narrower cells, VASP's r²SCAN+rVV10 gave the saddles' heights over their two ends within 0.008 eV of this program's on average (1.0% of their mean size), and 0.04 eV at worst."], "outcome": "The top is a saddle that was converged on DFT's forces, with a negative curvature along its mode. DFT relaxations from its two sides gave the structures before and after it. Those could stop at 0.05 eV/Å, so either may be a shelf and no true minimum.", "top_above_the_reactants_eV": {"covered": {"rev-vdW-DF2": 1.15, "r²SCAN+rVV10": 1.19, "optB88-vdW": 1.15, "RPBE": 1.02, "range": "0.17 eV, 15% of their mean size (0.04 eV without RPBE)"}, "clean": {"rev-vdW-DF2": 0.95, "r²SCAN+rVV10": 0.98, "optB88-vdW": 1.02, "RPBE": 1.01}}, "top_above_the_free_molecule_eV": {"covered": {"rev-vdW-DF2": -2.41, "r²SCAN+rVV10": -2.75, "optB88-vdW": -2.2, "RPBE": -0.2, "range": "2.55 eV, 135% of their mean size (0.55 eV without RPBE)", "signs": "agree"}, "clean": {"rev-vdW-DF2": -3.67, "r²SCAN+rVV10": -4.05, "optB88-vdW": -3.4, "RPBE": -1.33}}, "rise_of_the_top_from_the_clean_face_eV": {"rev-vdW-DF2": 1.26, "r²SCAN+rVV10": 1.29, "optB88-vdW": 1.2, "RPBE": 1.13, "range": "0.16 eV, 13% of their mean size (0.09 eV without RPBE)", "signs": "agree"}, "entrance": "PET-MAD pressed the molecule through the layer onto the slab and lifted it off in several ways, and DFT relaxed only the highest point of the lowest one or two, with the height of its centre held and springs that keep its bonds from stretching far, which can raise it. A point whose layer then moved by over 0.8 Å is passed over, so the easiest way in may be lower. It lay 3.5 Å from the slab, and at -0.57 eV against the free molecule in rev-vdW-DF2. So no clear barrier over the gas was seen, but the potential may hide one further in.", "rates": {"about": "By transition-state theory, at kT/h over the highest in free energy of the top and the two sides, with no tunnelling, diffusion or count of equivalent paths. Where two fragments meet, a constant is per site, and is to be multiplied by both coverages. The adsorbate's atoms vibrate harmonically on a rigid slab, with imaginary modes and those under 50 cm⁻¹ raised to that, which understates the entropy of what is loosely bound. They leave out the layer's own vibrations and the entropy of its arrangements. The products apart have no energy here, so no rise to them is counted.", "°C": [200, 300, 400], "forward": {"rev-vdW-DF2_zero_point_change_to_the_top_eV": -0.17, "rev-vdW-DF2_prefactor_over_the_top_at_300_°C_per_s": "9.5e+12", "log10_rate_constant_per_s": {"rev-vdW-DF2": [2.4, 4.3, 5.7], "r²SCAN+rVV10": [2.0, 4.0, 5.4], "optB88-vdW": [2.4, 4.3, 5.7], "RPBE": [3.9, 5.5, 6.7], "range": [1.9, 1.5, 1.3], "range_without_RPBE": [0.4, 0.3, 0.3]}}, "from_the_gas": {"about": "Of an ideal gas that is trapped at every collision, and then either leaves or takes this step, on 15 sites a nm². It assumes a free way to where the path begins, which may be a ready hole in the layer, so the real chance may be orders of magnitude lower.", "collisions_per_site_and_s_at_10_Pa": [5300.0, 4900.0, 4500.0], "log10_chance_per_collision_if_the_way_in_is_free": {"rev-vdW-DF2": [0.0, 0.0, 0.0], "r²SCAN+rVV10": [0.0, 0.0, 0.0], "optB88-vdW": [0.0, 0.0, 0.0], "RPBE": [-0.6, -1.3, -1.7], "range": [0.6, 1.3, 1.7], "range_without_RPBE": [0.0, 0.0, 0.0]}}}, "in_rev-vdW-DF2": {"apart": {"MoH2Cp2*": "Mo to 4 Mo; C to 1 Mo (×2); C to 2 Mo (×3); H to 1 Mo (×2)", "H*": "H to 3 Mo"}, "along_the_path": {"before": {"eV_against_the_top_on_the_structures_mesh": -0.13, "parting_C20–H21_Å": 1.16, "bonded": "Mo to 4 Mo; C to 2 Mo; H to 1 Mo (×2); C to 3 Mo; H to 2 Mo (×2)"}, "top": {"eV_against_the_top_on_the_structures_mesh": 0.0, "parting_C20–H21_Å": 1.36, "bonded": "Mo to 4 Mo; C to 3 Mo (×2); H to 1 Mo (×2); H to 2 Mo (×2)"}, "after": {"eV_against_the_top_on_the_structures_mesh": -0.72, "parting_C20–H21_Å": 2.43, "bonded": "Mo to 4 Mo; C to 3 Mo (×2); H to 1 Mo; H to 2 Mo (×3)"}}, "at_the_top": {"bonds_to_the_slab_Å": {"Mo1–Mo(s)": [2.72, 2.8, 2.91, 3.27], "C18–Mo(s)": [2.25, 2.37, 2.68], "H19–Mo(s)": [2.0], "C20–Mo(s)": [2.3, 2.42, 2.48], "H21–Mo(s)": [1.91], "H22–Mo(s)": [2.05, 2.06], "H23–Mo(s)": [1.95, 2.1]}, "own_bonds_Å": {"Mo1–C2": 2.31, "Mo1–C4": 2.32, "C2–C4": 1.43, "Mo1–C6": 2.37, "C4–C6": 1.43, "Mo1–C8": 2.4, "C6–C8": 1.42, "Mo1–C10": 2.35, "C2–C10": 1.44, "C8–C10": 1.42, "Mo1–C12": 2.31, "C12–C14": 1.45, "C14–C16": 1.36, "C16–C18": 1.47, "C18–H19": 1.17, "Mo1–C20": 2.57, "C12–C20": 1.46, "C18–C20": 1.54, "C20–H21": 1.36, "Mo1–H22": 1.81, "Mo1–H23": 1.92}, "bader_charge_e": -1.21, "bader_charges_e": {"Mo1": 0.94, "C2": -0.14, "C4": -0.14, "C6": -0.13, "C8": -0.09, "C10": -0.13, "C12": -0.15, "C14": -0.03, "C16": -0.03, "C18": -0.39, "C20": -0.49}, "work_function_eV": {"the_layer_alone": 4.84, "with_it": 4.1}, "wavenumbers_cm-1": "671i 63 64 73 110 121 138 173 181 232 242 293 317 327 337 347 480 577 582 586 661 685 697 724 759 779 784 791 801 807 815 817 830 848 874 875 899 911 991 995 997 1016 1045 1051 1059 1096 1101 1111 1129 1150 1243 1270 1332 1346 1360 1413 1414 1454 1474 1499 2251 3042 3101 3123 3134 3136 3146 3157 3165", "to_the_nearest_spectators_Å": ["H19–H(l) 1.87", "H22–H(l) 2.01", "H3–H(l) 2.30"], "structure_Å": "Mo1 0.00 0.00 2.22; C2 0.65 1.95 3.26; H3 1.32 2.68 2.81; C4 -0.77 1.96 3.20; H5 -1.38 2.69 2.67; C6 -1.26 0.89 4.02; H7 -2.30 0.62 4.16; C8 -0.14 0.26 4.60; H9 -0.18 -0.58 5.29; C10 1.05 0.88 4.13; H11 2.07 0.61 4.39; C12 0.07 -2.12 3.13; H13 -0.96 -2.21 3.50; C14 1.22 -2.43 3.96; H15 1.27 -2.26 5.04; C16 2.24 -2.93 3.21; H17 3.22 -3.25 3.56; C18 1.82 -3.06 1.80; H19 1.81 -4.21 1.62; C20 0.39 -2.50 1.76; H21 -0.71 -3.22 1.39; H22 1.69 -0.09 1.59; H23 -1.64 -0.53 1.39; Mo(s) -0.72 -1.53 -0.01; Mo(s) -1.56 1.04 0.00; Mo(s) 2.01 -1.54 0.15; Mo(s) 1.14 1.09 0.01; Mo(s) 0.19 -4.11 -0.04; Mo(s) 2.99 -4.08 0.01; H(l) 2.61 -5.82 1.08; H(l) 3.58 -0.59 1.08; H(l) 2.66 2.06 1.04"}}, "doubts": ["Some of these results are doubtful; see the notes after them."], "notes_on_the_results": {"doubts": ["MoH2Cp2* has a ring that lies on the surface, and holds its Mo by only one carbon, so it's well on the way to splitting.", "In rev-vdW-DF2 1 of 7 starts of MoH2Cp2* didn't stay as they were. The lowest of those became MoH2(cyclo[CCHCHCHCH])(Cp)* + H*, 0.32 eV above the given state, which may be short-lived.", "MoH2Cp2* on the clean face has a ring that lies on the slab, and holds its Mo by only one carbon, so it's well on the way to splitting.", "In rev-vdW-DF2 2 of 5 starts of MoH2Cp2* on the clean face didn't stay as they were. The lowest of those became MoH2(cyclo[CCHCHCHCH])(Cp)* + H*, 0.69 eV below the given state, which may be short-lived.", "On PET-MAD 19 of 64 starts of MoH2Cp2* on the clean face broke up, so it may split as it lands. Its state is only the lowest that stayed whole."]}, "run_times": ["a search for a fragment's layers with the learned potential PET-MAD (142 atoms): 2,122 s on 16 vCPUs (AMD EPYC).", "anneals by molecular dynamics, and relaxations with a learned potential, and not DFT (120 atoms): 104 s on one shared H100.", "relaxations with a learned potential, and not DFT (120 atoms): 1 s on one shared H100.", "rev-vdW-DF2 relaxation of a slab in our DFT code, 4 runs (120 atoms): 72 to 83 s each on 16 vCPUs (AMD EPYC).", "rev-vdW-DF2 single point on a slab in our DFT code, with a search for lower electronic states, 4 runs (120 to 143 atoms): 46 to 942 s each on 16 vCPUs (AMD EPYC).", "a search for a fragment's poses with the learned potential PET-MAD (123 atoms): 732 s on 16 vCPUs (AMD EPYC).", "a search for a step's saddles with the learned potential PET-MAD, 4 runs (123 to 143 atoms): 706 to 2,823 s each on 16 vCPUs (AMD EPYC).", "a search for a fragment's poses among spectators with the learned potential PET-MAD (143 atoms): 1,099 s on 16 vCPUs (AMD EPYC).", "rev-vdW-DF2 search for a saddle and its ends in our DFT code, with the learned potential PET-MAD choosing the steps, 4 runs (143 atoms): 1,172 to 10,702 s each on 16 vCPUs (AMD EPYC, Intel Xeon).", "r²SCAN+rVV10 single point on a slab in our DFT code, with a search for lower electronic states, 2 runs (120 to 143 atoms): 276 to 412 s each on 16 vCPUs (AMD EPYC).", "optB88-vdW single point on a slab in our DFT code, with a search for lower electronic states, 2 runs (120 to 143 atoms): 72 to 103 s each on 16 vCPUs (AMD EPYC).", "RPBE single point on a slab in our DFT code, with a search for lower electronic states, 2 runs (120 to 143 atoms): 81 to 121 s each on 16 vCPUs (AMD EPYC).", "rev-vdW-DF2 force constants of an adsorbate by finite differences in our DFT code, 4 runs (143 atoms): 1,497 to 2,047 s each on 16 vCPUs (AMD EPYC)."]}